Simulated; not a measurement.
{"formula": "Ag3VO4", "space_group": "C2/c", "property": "spin–orbit splittings at the band edges", "method": {"name": "r²SCAN with spin–orbit coupling", "program": "dft", "known_error": "In our tests on 11 semiconductors with no atom heavier than tellurium, r²SCAN's split-off energies were typically 5% under the measured ones (in Carrier and Wei, arXiv:cond-mat/0403409), while its gaps are usually too narrow, and its spin splittings have had only one test against measurement (Sakano et al., arXiv:1205.3005)."}, "notes": ["The bands, and so the gap, were made self-consistent with spin–orbit coupling, with no atom moved.", "The crystal has an inversion, which with time reversal keeps every level twofold, so no band's spins are split.", "Coordinates of k are in the reciprocal axes of the conventional cell.", "The remaining notes are on the crystal's structure and ground state.", "r²SCAN puts Cu's and Ag's filled d levels too high, so such a compound's gap is typically 0.8 to 1.5 eV too narrow, and can close."], "values": {"r²SCAN_gap_without_the_coupling_eV": 1.16, "r²SCAN_gap_with_the_coupling_eV": 1.15, "valence_top_at": "near k = (0, 0.58, 0)", "conduction_bottom_at": "near k = (0, 0.15, 0)", "valence_spin_splitting_meV": 0, "valence_spin_splitting_coefficient_α_eV_Å": 0, "conduction_spin_splitting_meV": 0, "conduction_spin_splitting_coefficient_α_eV_Å": 0}, "structure": {"cell": {"a": 10.086, "b": 4.984, "c": 10.205, "beta": 115.68}, "sites": [["Ag", "4a", 0, 0, 0], ["Ag", "8f", 0.2377, 0.4527, 0.0944], ["V", "4e", 0, 0.5347, 0.25], ["O", "8f", 0.0928, 0.3318, 0.3981], ["O", "8f", 0.1209, 0.2665, 0.7132]], "relaxed_in": "r²SCAN", "starting_structure": "a measured one from the Crystallography Open Database"}, "ground_state": {"method": "r²SCAN", "program": "dft", "energy_above_hull_meV_per_atom": 0, "magnetic_order": "none"}, "notes_on_the_results": {"notes": ["Without the coupling, neither edge is a threefold level that lies clear of the other bands, so no split-off energy is given."]}, "run_times": {"this_property": ["r²SCAN+SOC single point with band energies (16 atoms, 50 k-points, with a search for the band edges): 9.2 min on 16 vCPUs (AMD EPYC)."]}}